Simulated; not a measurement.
{"formula": "Mg3V2O8", "space_group": "R-3m", "property": "point defect", "of": {"defect": "Mo on V's site"}, "method": {"name": "HSE06 supercell at one k-point, with the atoms held where r²SCAN left them after a search in PBEsol, and corrected for its size", "program": "VASP 6.6.1, with our DFT code for the band gap and the permittivities, and pydefect 0.10.1 for the correction"}, "notes": ["Charges from +1 to −1 were calculated, in a supercell of 78 atoms whose images lie 9.8 Å apart. There, at one mean-value k-point, away from Γ, VASP relaxed eleven defect structures with PBEsol, and then, with r²SCAN, the best at each charge that the defect held. A relaxation stops, often at its first step in the second functional, once it is predicted to gain under 4 meV more in the first or 8 meV in the second, and that gain is counted. One that runs out of steps may have up to 50 meV left. The size correction (after Kumagai and Oba) uses a static permittivity of 8.4 to 9.3 by axis.", "Only the nearest neighbours are listed, so longer bonds may be left out.", "In such a compound of V, HSE06's gap may be too wide as well as too narrow, and the levels' depths err with it.", "The remaining notes are on the crystal's structure and ground state.", "In our tests on thirteen oxides of pentavalent V, the gap in r²SCAN was from 13% narrower than the measured one to 30% wider, and more often wider."], "caution": "Some of these results are doubtful; see the notes after them.", "structure": {"cell": {"a": 5.992, "c": 13.728}, "sites": [["Mg", "9d", 0.5, 0, 0.5], ["V", "6c", 0, 0, 0.3759], ["O", "6c", 0, 0, 0.2445], ["O", "18h", 0.154, 0.846, 0.5824]], "relaxed_in": "r²SCAN", "starting_structure": "a calculated one from the Materials Project"}, "values": {"host_band_gap_eV": 4.98, "stable_charges": [1, 0], "transition_levels": [{"charges": "+1/0", "above_valence_band_eV": 3.85, "below_conduction_band_eV": 1.12}]}, "ground_state": {"method": "r²SCAN", "program": "our DFT code", "energy_above_hull_meV_per_atom": 19, "magnetic_order": "none"}, "notes_on_the_results": {"notes": ["VASP then ran HSE06 on two of the defect's structures and on the perfect cell, with the atoms held. Those are the states that were stable in r²SCAN or might become so, with any other spin that lay lowest in PBEsol but that neither of the two could hold, and the hybrid hasn't tested any other charge. The valence-band top is the perfect cell's highest level, moved by r²SCAN's step from its k-point to the true top, and the gap of 5.0 eV is HSE06's by our DFT code.", "As the Fermi level rises through the gap, the defect's charge goes from +1 to 0. (+1/0) lies 3.85 eV above the valence-band top and 1.12 eV below the conduction-band bottom. No negative state was found to be stable in the gap.", "Counting from the valence-band top, the study from r²SCAN's energies, in the same gap, has (+1/0) at 3.91 eV.", "At a charge of +1, it has 4 O at 1.75 to 1.84 Å, where V had 4 O at 1.70 to 1.80 Å. At a charge of 0, with one unpaired electron and 80% of the atoms' spin on one Mo, it has 4 O at 1.81 to 1.90 Å, where V had 4 O at 1.70 to 1.80 Å.", "Where Mo has a partly filled d or f shell, its levels are less sure, since its structures and spins come from semilocal functionals, and a hybrid too can misplace such a shell. At a charge of −1 the extra electrons spread widely from each of the search's usual starting structures that settled in PBEsol, whose conduction band lies too low. A DX centre isn't ruled out.", "The remaining notes are on the crystal's structure and ground state.", "The crystal lies 19 meV per atom above another structure of this formula, one from the Materials Project in space group Cmce."], "on_the_method": {"known_error": "Twenty donors' levels were 0.13 eV from measured ones on average, but the eight deeper than 0.1 eV were 0.3 off and the worst 1.2."}}, "run_times": {"this_property": ["Our DFT code, r²SCAN single point (13 atoms, 4×4×4 k-mesh): 5 s on 4 vCPUs (AMD EPYC).", "Our DFT code, HSE06 single point with band energies (13 atoms, 50 k-points, bands at 4 k-points): 32 s on 16 vCPUs (AMD EPYC).", "Our DFT code, r²SCAN single point with band energies (13 atoms, 5×5×5 k-mesh, bands at 4 k-points): 6 s on 4 vCPUs (AMD EPYC).", "Our DFT code, r²SCAN DFPT Γ-point phonons, permittivity and Born charges with their ground state (13 atoms, 4×4×4 k-mesh, further k-points of its own for the field's response): 18 s on 16 vCPUs (AMD EPYC).", "pydefect, finite-size charge corrections, 12 runs: 2 to 3 s each on 4 vCPUs, summing to 33 s.", "Its runs, timed or not, include those on the perfect crystal, and the semilocal search for the defect's structures."]}}